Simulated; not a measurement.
{"formula": "Na4Sc3TcO8", "space_group": "R-3m", "property": "electric field gradients and quadrupole couplings", "method": {"name": "r²SCAN", "program": "dft", "known_error": "In our tests on 74 crystals, none a known magnet or with a U, 83 quadrupole couplings lay typically 10% from the measured ones, but small ones can be far off, and in four salts with nearly degenerate d orbitals Fe's Mössbauer splittings were mostly 1.6 to 3 times too large."}, "notes": ["The gradients are for atoms at rest. Vzz is the tensor's principal value of largest size. A coupling is the size of eQVzz/h, for the isotope's tabulated quadrupole moment Q (Stone, IAEA, INDC(NDS)-0833, 2021). A site's number counts its element's sites in the structure's order.", "The remaining notes are on the crystal's structure and ground state.", "r²SCAN can choose the wrong magnetic order, or give one to a crystal that really has none."], "caution": "The crystal's structure or ground state is in some doubt; see the notes after the results.", "structure": {"cell": {"a": 6.253, "c": 16.226}, "sites": [["Na", "3a", 0, 0, 0], ["Na", "9e", 0.5, 0, 0], ["Sc", "9d", 0.5, 0, 0.5], ["Tc", "3b", 0, 0, 0.5], ["O", "6c", 0, 0, 0.2344], ["O", "18h", 0.1667, 0.8333, 0.5699]], "relaxed_in": "r²SCAN", "starting_structure": "a calculated one from the Alexandria database"}, "values": {"sites": {"Na1": {"Vzz_1e21_V_per_m2": -0.68, "asymmetry": 0.35, "Vzz_axis": "at 38° to its shortest bond (to O)", "isotope": "23Na", "quadrupole_coupling_size_MHz": 1.72, "highest_NQR_line_MHz": 0.876}, "Na2": {"Vzz_1e21_V_per_m2": -0.9, "asymmetry": 0.05, "isotope": "23Na", "quadrupole_coupling_size_MHz": 2.25, "highest_NQR_line_MHz": 1.13}, "Sc": {"Vzz_1e21_V_per_m2": 2.12, "asymmetry": 0.67, "isotope": "45Sc", "quadrupole_coupling_size_MHz": 11.3, "highest_NQR_line_MHz": 2.3}, "Tc": {"Vzz_1e21_V_per_m2": 17.1, "asymmetry": 0.34, "isotope": "99Tc", "quadrupole_coupling_size_MHz": 53.2, "highest_NQR_line_MHz": 8.78}, "O1": {"Vzz_1e21_V_per_m2": 0.164, "asymmetry": 0.29, "isotope": "17O", "quadrupole_coupling_size_MHz": 0.101, "highest_NQR_line_MHz": 0.03}, "O2": {"Vzz_1e21_V_per_m2": 5.29, "asymmetry": 0.41, "isotope": "17O", "quadrupole_coupling_size_MHz": 3.28, "highest_NQR_line_MHz": 0.954}}}, "ground_state": {"method": "r²SCAN", "program": "dft", "energy_above_hull_meV_per_atom": 56, "magnetic_order": "antiferromagnetic"}, "notes_on_the_results": {"notes": ["The gradients are those of the magnetic state, whose order, uneven filling of the orbitals or slight distortion can give a site a gradient or an asymmetry that the structure's symmetry forbids. Where it makes a site's atoms differ, the largest is given. Vzz runs from −0.90 to −0.85 at Na2 and from +4.74 to +5.29 at O2. An NQR line leaves out the hyperfine field of that order, which would split it.", "The remaining notes are on the crystal's structure and ground state.", "A distortion to a lower symmetry shifts atoms by up to 0.03 Å, which is averaged out in the structure that is given.", "Without a U, the gap in r²SCAN of a compound with moments on an open d shell can be several times too narrow."]}, "run_times": {"this_property": ["r²SCAN single point with electric field gradients (32 atoms, 108 k-points, spin-polarised): 79 s on 16 vCPUs (Intel Xeon)."]}}